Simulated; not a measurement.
{"formula": "PbAlO(BO3)", "space_group": "Pnma", "property": "relaxed structure and ground state", "method": {"name": "optB88-vdW", "program": "VASP 6.6.1", "in_general": "The crystal is relaxed with density functional theory in VASP, a plane-wave PAW code, using optB88-vdW, a nonlocal van der Waals functional, with spin. DFT starts from a learned potential's guess (PET-MAD or PET-OMat) where that lies near the starting structure, and from the starting structure too where the guess goes far. A few collinear magnetic orders are tried wherever a moment survives, and the relaxation keeps the starting symmetry unless such an order lowers it. All this is at 0 K, for perfectly ordered crystals, without zero-point energy, spin–orbit coupling or a Hubbard U. VASP gives the energies, forces and stresses, and our own optimiser moves the atoms and the cell, with the stress corrected for the finite cutoff.", "caveats": ["Spin–orbit coupling, which is left out, may narrow this gap. In our tests on 186 insulators with lead, pooled over methods from PBE and r²SCAN to hybrids and G₀W₀, it took 0.3 eV off the gap in the median, and up to 1.4."]}, "values": {"volume_Å3_per_atom": 11.66, "density_g_per_cm3": 6.29, "formation_energy_eV_per_atom": -2.558, "band_gap_eV": 2.84, "least_direct_gap_eV": 2.98, "magnetic_order": "none"}, "structure": {"cell": {"a": 6.848, "b": 5.788, "c": 8.237}, "sites": [["Pb", "4c", 0.0479, 0.25, 0.3598], ["Al", "4a", 0, 0, 0], ["B", "4c", 0.2716, 0.25, 0.7568], ["O", "4c", 0.1708, 0.25, 0.9029], ["O", "4c", 0.3967, 0.25, 0.3931], ["O", "8d", 0.1757, 0.5433, 0.1834]], "relaxed_in": "optB88-vdW", "starting_structure": "a measured one from the Crystallography Open Database", "before_relaxation": {"space_group": "Pnma", "cell": {"a": 6.921, "b": 5.713, "c": 8.021}, "sites": [["Pb", "4c", 0.0623, 0.25, 0.3619], ["Al", "4a", 0, 0, 0], ["B", "4c", 0.2701, 0.25, 0.7585], ["O", "4c", 0.1669, 0.25, 0.9039], ["O", "4c", 0.4002, 0.25, 0.3885], ["O", "8d", 0.1722, 0.5436, 0.1844]]}}, "measured": ["Measured at an unlisted temperature: a = 6.921 Å, b = 5.713 Å and c = 8.021 Å (Park et al., Solid State Sciences 5, 565, 2003; COD 1533961). The relaxed volume is 2.9% larger. In the measured cell, the relaxed fractional coordinates put every atom within 0.11 Å of its measured place."], "notes_on_the_results": {"notes": ["Relaxed PbAlO(BO₃): space group Pnma, 28 atoms in the primitive cell, 11.66 Å³ per atom, 6.29 g/cm³", "Neighbours: Pb has 4 O (1 at 2.33 and 3 at 2.40 Å) [PbO₄, all to one side, with angles of 68, 73, 90 and 123°]. Al has 6 O (2 at 1.84, 2 at 1.95 and 2 at 2.03 Å) [AlO₆ octahedron, uneven bonds, angles 81 to 99°]. B has 3 O at 1.39 Å. O1 has 1 B at 1.39 Å and 2 Al at 2.03 Å. O2 has 2 Al at 1.84 Å (104° apart) and 2 Pb at 2.33 and 2.40 Å. O3 has 1 B at 1.39 Å, 1 Al at 1.95 Å (B–O–Al 128°) and 1 Pb at 2.40 Å. The shortest Al–Al distance is 2.89 Å, Pb–Al 3.31 Å and Pb–Pb 3.76 Å.", "Formation energy: −2.558 eV per atom, from fcc Pb (space group Fm-3m), fcc Al (space group Fm-3m), α-rhombohedral B (space group R-3m) and O₂ molecules.", "Magnetism: no moments survive from a start with parallel spins.", "Band gap (optB88-vdW): 2.84 eV, indirect, from Γ to a point near k = (0, 0.25, 0.25). The least direct gap is 2.98 eV, at a point near k = (0, 0.08, 0). Spin–orbit coupling, which is left out, may narrow this gap. In our tests on 186 insulators with lead, pooled over methods from PBE and r²SCAN to hybrids and G₀W₀, it took 0.3 eV off the gap in the median, and up to 1.4. Here k is in the reciprocal axes of the conventional cell."]}, "run_times": {"this_calculation": ["VASP, optB88-vdW single point, 2 runs (28 atoms): 1.8 min (16 k-points, spin-polarised, light settings) and 5.4 min (72 k-points) on 32 vCPUs.", "The learned potential PET-OMat, finite-difference Hessian to precondition DFT's relaxation (28 atoms): 11 s on 4 vCPUs (AMD EPYC).", "VASP, optB88-vdW relaxation (28 atoms, 16 k-points, 4 steps): 3.5 min on 32 vCPUs (AMD EPYC).", "VASP, optB88-vdW single point with band energies (28 atoms, 36 k-points, bands at 83 k-points): 8.9 min on 32 vCPUs (AMD EPYC).", "Together these used 10 vCPU-hours."]}}